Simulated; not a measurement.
{"formula": "AgGa3As2Se2", "space_group": "P-4m2", "property": "point defect", "of": {"defect": "F on Se's site"}, "method": {"name": "HSE06 supercell at one k-point, with the atoms held where r²SCAN left them after a search in PBEsol, and corrected for its size", "program": "VASP 6.6.1, with our DFT code for the band gap and the permittivities, and pydefect 0.10.1 for the correction", "known_error": "Twenty donors' levels were 0.13 eV from measured ones on average, but the eight deeper than 0.1 eV were 0.3 off and the worst 1.2."}, "notes": ["Charges from +1 to −1 were calculated, in a supercell of 64 atoms whose images lie 11.3 Å apart. There, at one mean-value k-point, away from Γ, VASP relaxed nine defect structures with PBEsol, and then, with r²SCAN, the best at each charge that the defect held. A relaxation stops, often at its first step in the second functional, once it is predicted to gain under 4 meV more in the first or 8 meV in the second, and that gain is counted. One that runs out of steps may have up to 50 meV left. The size correction (after Kumagai and Oba) uses a static permittivity of 10.4 to 11.9 by axis, from our DFT code's perturbation theory with r²SCAN. That functional gives this crystal a direct gap of only 0.45 eV, so the permittivity is a rough one, from a coarse k-mesh that avoids the points of high symmetry.", "Only the nearest neighbours are listed, so longer bonds may be left out.", "The remaining notes are on the crystal's structure and ground state.", "r²SCAN puts Cu's and Ag's filled d levels too high, so such a compound's gap is typically 0.6 to 1.1 eV too narrow, and can close."], "values": {"host_band_gap_eV": 0.94, "stable_charges": [1, -1], "transition_levels": [{"charges": "+1/-1", "above_valence_band_eV": 0.7, "below_conduction_band_eV": 0.24}]}, "structure": {"cell": {"a": 3.992, "c": 11.979}, "sites": [["Ag", "1a", 0, 0, 0], ["Ga", "1d", 0, 0, 0.5], ["Ga", "2f", 0.5, 0.5, 0.2637], ["As", "2g", 0, 0.5, 0.3815], ["Se", "2g", 0, 0.5, 0.855]], "relaxed_in": "r²SCAN", "starting_structure": "a calculated one, made by putting other elements into a structure from the Materials Project or the Crystallography Open Database and relaxing it with the learned potential PET-OMat"}, "ground_state": {"method": "r²SCAN", "program": "our DFT code", "energy_above_hull_meV_per_atom": 16, "magnetic_order": "none"}, "notes_on_the_results": {"notes": ["VASP then ran HSE06 on two of the defect's structures and on the perfect cell, with the atoms held. Those are the states that were stable in r²SCAN or might become so, and the hybrid hasn't tested any other charge. The valence-band top is the perfect cell's highest level, moved by r²SCAN's step from its k-point to the true top, and the gap of 0.9 eV is HSE06's by our DFT code.", "As the Fermi level rises through the gap, the defect's charge goes from +1 to −1. (+1/−1) lies 0.70 eV above the valence-band top and 0.24 eV below the conduction-band bottom. It takes more than one electron at once (negative U), and there the charge 0 lies 0.23 eV higher by a hydrogen-like estimate.", "Counting from the valence-band top, the study from r²SCAN's energies, in the same gap, has (+1/−1) at 0.47 eV.", "At a charge of +1, it has 2 Ga at 2.03 Å, where Se had 2 Ga at 2.45 Å and 2 Ag at 2.65 Å (of which 2 Ag are now 3.91 to 4.00 Å away), and lies 0.9 Å off the site. At a charge of −1, it has 1 Ga at 1.83 Å and 2 Ag at 2.65 Å, where Se had 2 Ga at 2.45 Å and 2 Ag at 2.65 Å (of which 1 Ga is now 3.20 Å away), and lies 1.1 Å off the site, and 2 Ag atoms have moved 1.3 Å off their sites."]}, "run_times": {"this_property": ["Our DFT code, r²SCAN single point (8 atoms, 50 k-points): 8 s on 4 vCPUs (AMD EPYC).", "Our DFT code, HSE06 single point with band energies (8 atoms, 147 k-points, bands at 1 k-point): 65 s on 16 vCPUs (AMD EPYC).", "Our DFT code, HSE06 single point (8 atoms, 147 k-points): 44 s on 16 vCPUs (AMD EPYC).", "Our DFT code, r²SCAN single point with band energies (8 atoms, 150 k-points, bands at 4 k-points): 10 s on 4 vCPUs (AMD EPYC).", "Our DFT code, r²SCAN DFPT permittivity and Born charges with their ground state (8 atoms, 50 k-points): 4.7 min on 4 vCPUs (AMD EPYC).", "Our DFT code, r²SCAN DFPT Γ-point phonons with their ground state (8 atoms, 50 k-points): 18 min on 4 vCPUs (AMD EPYC).", "pydefect, finite-size charge corrections, 10 runs: 2 to 3 s each on 4 vCPUs, summing to 25 s.", "Its runs, timed or not, include those on the perfect crystal, and the semilocal search for the defect's structures."]}}